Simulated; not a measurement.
{"formula": "Cs2LiNpCl6", "space_group": "Fm-3m", "property": "orbital make-up of the electronic states", "method": {"name": "r²SCAN+U (U = 1 eV on Np), with Löwdin's projections of the states", "program": "dft", "known_error": "We haven't tested it with a U on an f shell, and without a U another choice of orbitals often changes a share by 10 to 60% of itself, and typically moves a centre by 0.1 eV, or by 0.3 for an early metal's d and 0.7 for a metal's p."}, "notes": ["The DFT code projects the states on free atoms' orbitals, made orthogonal by Löwdin's method, and our own script averages over energy, so counts and shares are approximate.", "A shell's centre is the mean energy of the middle 80% of its filled states, over all its element's atoms, and its marks are the means around their 10% and 90% points. Its count includes its share of the bonds, so a formally empty shell has one too.", "Energies are from the valence-band top, and states are counted down to −12 eV, or −17 for Cs 5p, Np 6d and Cl 3p. A shell may have gaps between its marks, so its centre is a mean and needn't be a level. Weight in a distant band can pull a mark far out, and the centre too.", "The U lowers the filled states of the shell that it acts on and raises the empty ones, so these figures depend on its size.", "In reality the 5f states of Np are much changed by spin–orbit coupling and by correlation, which are left out, so their figures are only a rough guide.", "The shares of the highest filled and the lowest empty state are means over any states that are degenerate with them. Those within 0.3 eV can differ, since a flatter band nearby can outweigh that state.", "The rest of the states lies in shells that aren't named, such as most elements' outer s, or in no orbital, as between the atoms. Most metals' empty p shells aren't projected on, so their neighbours' counts and shares take in part of that weight.", "The empty d shell of Cs isn't projected on, so the other atoms' shares take in part of that weight.", "The d shell of Np is wide enough to take in part of the neighbours' states, so its weight in the filled states can be too high.", "These states are calculated without spin–orbit coupling, which would split Cs 5p.", "The remaining notes are on the crystal's structure and ground state.", "The ground state's moments on neptunium are the spins alone, without the orbital moments that spin–orbit coupling brings. The real moments on neptunium, and their order, may be quite different, or they may vanish.", "With spin–orbit coupling a gap in r²SCAN+U is usually too narrow, so it needn't be nearer the real one than the gap without.", "r²SCAN+U can choose the wrong magnetic order, or give one to a crystal that really has none."], "caution": "The crystal's structure or ground state is in some doubt; see the notes after the results.", "structure": {"cell": {"a": 10.668}, "sites": [["Cs", "8c", 0.25, 0.25, 0.25], ["Li", "4a", 0, 0, 0], ["Np", "4b", 0.5, 0.5, 0.5], ["Cl", "24e", 0.2434, 0, 0]], "relaxed_in": "r²SCAN+U (U = 1 eV on Np)", "starting_structure": "a calculated one from the Alexandria database"}, "values": {"filled_shells": {"Cs 5p": {"electrons_per_atom": 6.0, "centre_eV": -8.09, "lower_mark_eV": -8.2, "upper_mark_eV": -8.0}, "Np 6d": {"electrons_per_atom": 1.7, "centre_eV": null, "lower_mark_eV": null, "upper_mark_eV": -3.2}, "Np 5f": {"electrons_per_atom": 4.2, "centre_eV": -0.32, "lower_mark_eV": -2.2, "upper_mark_eV": 0.0}, "Cl 3p": {"electrons_per_atom": 5.6, "centre_eV": -3.19, "lower_mark_eV": -4.2, "upper_mark_eV": -2.5}}, "shares_within_0.3_eV_of_the_valence_band_top_percent": {"Np 5f": 91, "Cl 3p": 9, "the rest": 1}, "shares_within_0.3_eV_of_the_conduction_band_bottom_percent": {"Np 5f": 95, "Cl 3p": 3, "the rest": 2}, "shares_of_the_highest_filled_state_percent": {"Np 5f": 86, "Cl 3p": 13, "the rest": 1}, "shares_of_the_lowest_empty_state_percent": {"Np 5f": 97, "Cl 3p": 1, "the rest": 2}, "other_spins_edge_below_the_valence_band_top_eV": 2.24, "other_spins_edge_above_the_conduction_band_bottom_eV": 0.78, "top_and_bottom_have_opposite_spins": false}, "ground_state": {"method": "r²SCAN+U", "program": "dft", "energy_above_hull_meV_per_atom": 3, "magnetic_order": "ferromagnetic", "kind_of_order_is_decided_in_this_method": false}, "notes_on_the_results": {"notes": ["Part of Np 6d lies far down, among the s bands, which pull its lower mark down to −15.4 eV, and can pull its centre too, which comes out at −5.87 eV, so neither is given as a value.", "The highest energy at which Cs 5p holds most of the states is −7.99 eV, and the next band begins 2.95 eV above that.", "The remaining notes are on the crystal's structure and ground state.", "The magnetic order is undecided, since the lowest states are too close to rank with confidence. The spins lie 7.5 Å or more apart and hardly couple, so they would be paramagnetic at all but the lowest temperatures.", "An order of the f orbitals strains the crystal by up to 0.6% and shifts atoms by up to 0.02 Å, which is averaged out in the structure that is given.", "The electrons with a U may settle in several states, and this is the lowest that a search found in this cell."]}, "run_times": {"this_property": ["r²SCAN+U single point with density of states (10 atoms, 4×4×4 k-mesh, 9×9×9 k-mesh for the density of states, spin-polarised): 51 s on 16 vCPUs (Intel Xeon)."]}}